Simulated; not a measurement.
{"material": "amorphous SiO₂/largely crystalline HfO₂ with an oxide layer of 75% Be and 25% Sr", "family": "dipole layers between amorphous silica and largely crystalline hafnia", "design": {"dopant": "Be", "codopant": "Sr", "share": 25}, "added_cations_1e14_per_cm2": {"Be": 5.44, "Sr": 1.81}, "method": "Learned potentials made this structure. NEP89 quenched the two films, and PET-MAD relaxed them, and then, with every mass set to 25 u, melted the middle of the stack at 5000 K, held it at 3200 K for 4.5 ps, cooled it to 1400 K in 9 ps and then to 100 K, and relaxed it. r²SCAN at 500 eV (PAW, Γ point, dipole correction) then relaxed it for up to 12 steps, towards 0.12 eV/Å. Atoms tagged 0 stayed where the potentials put them, and those tagged 2 moved as one body. The undoped stacks' and crystalline oxides' values were calculated beforehand in the DFT code, with the same PAW files. A threshold shift is the vacuum step of a blank, which is the same stack with a layer of HfO₂, less this stack's.", "check_against_measurements": "This method missed its check: for six elements, differences between mean shifts were 0.32 V off, where 0.25 was allowed and predicting no change gives 0.44. That supports a large change's direction, and not its size. The other quantities are unchecked. No measured shift was compared for Be. Measured with Sr alone, in other stacks: the most negative of five caps of unknown dose (Kirsch et al., Applied Physics Letters, 2008), whose shifts were 0.25 to 0.6 V in size (Sivasubramani et al., VLSI Symposium 2007).", "limits": "There is no silicon channel, gate metal or fixed charge, and the layer was put at the interface by hand. The potentials have no explicit long-range electrostatics. PET-MAD's energies favour large dipoles more than r²SCAN's do, so it probably exaggerates differences between layers. The slab's free faces can set its gap. The melt's height is fixed by an assumed volume for each oxide, which the added thickness mostly repeats.", "note": "This is one small glass. Its step scatters from glass to glass by 0.6 to 1.2 V, depending on the layer, so only the mean of many is a prediction. A state's shares are as the DFT code divides it among the atoms, and another division would give other shares.", "zero_of_the_shifts": "The blank only adds HfO₂ to HfO₂, which should shift nothing, yet its vacuum step lies 0.26 ± 0.05 V from that of the stack with no layer, for an unknown cause. So the zero of these shifts is unsure by about that much, and those from the blank were mostly more negative than the measured ones.", "threshold_shift_of_all_cells_V": {"mean": -0.321, "standard_error": 0.072, "cells": 128, "mean_from_the_stack_with_no_layer": -0.056}, "r2SCAN": {"vacuum_step_hafnia_less_silica_eV": -0.573, "slab_gap_eV": 4.327, "highest_filled_state_shares": {"O": 0.95, "Si": 0.01, "Hf": 0.04, "Be": 0.0, "Sr": 0.0}, "lowest_empty_state_shares": {"O": 0.4, "Si": 0.0, "Hf": 0.6, "Be": 0.0, "Sr": 0.0}, "threshold_shift_V": -1.054, "largest_force_left_eV_per_angstrom": 0.114, "dopants": {"Be": {"effective_coordination_number": 3.23, "oxygen_bond_angstrom": 1.596, "share_of_its_oxygens_on_Si": 0.5, "share_of_its_oxygens_on_Hf": 0.61}, "Sr": {"effective_coordination_number": 4.35, "oxygen_bond_angstrom": 2.537, "share_of_its_oxygens_on_Si": 0.9, "share_of_its_oxygens_on_Hf": 0.2}}, "Si_O_Si_bridges": 40, "oxygens_on_one_Si": 16, "O_O_bonds": 0}, "structure_from_the_learned_potentials": {"cell_angstrom": [10.5, 10.5, 28.0], "elements": "O O O Si O Si Si Si O O O O O O Si O Si Si O O O O O O Si O Si O O Si Si Si O Si O O O Si Si O O O O O O O O Si O O O Si O Si O O O O O O Si O Si O Si O Si O Si O Si O O O O O O O Hf O O O O O O Hf Hf Hf O Hf O Hf O O Hf O O O O O O O O O O Hf O O Hf O O O O Hf O Hf Hf O O O O Hf O Hf O O Hf O O O Hf Hf O O Hf Hf Hf Hf O Hf Hf O O Hf O Be Be O O O Sr Be O O Sr Be O Be O Be", "tags": "1010001111111110011110001100010101011111001110111010111000000010011100001121121121221222111112221212112112221122111122222121122111112122222122211111111111111111", "positions_angstrom": [[3.675, 7.944, 10.498], [4.009, 0.845, 5.755], [10.266, 3.882, 15.206], [4.506, 9.771, 5.87], [3.148, 3.468, 6.222], [2.521, 4.906, 6.819], [3.29, 4.877, 9.766], [9.143, 2.962, 9.228], [6.959, 1.167, 12.654], [8.271, 3.393, 10.554], [9.615, 2.78, 12.872], [9.066, 0.172, 14.047], [2.1, 5.794, 10.406], [6.911, 9.856, 15.333], [1.461, 3.852, 15.342], [4.399, 2.02, 8.115], [7.486, 9.611, 6.062], [4.05, 1.966, 9.732], [4.515, 1.922, 13.53], [3.265, 0.58, 10.07], [7.654, 9.244, 12.327], [7.993, 0.663, 5.92], [10.472, 0.589, 6.305], [8.596, 8.468, 5.647], [8.323, 0.249, 12.583], [6.262, 7.485, 11.267], [9.773, 7.464, 6.203], [3.448, 8.718, 5.159], [9.188, 4.302, 8.333], [5.361, 1.29, 12.332], [3.411, 1.947, 6.818], [7.583, 8.421, 15.72], [0.634, 7.739, 5.314], [9.04, 3.5, 14.22], [2.069, 1.305, 7.476], [4.692, 10.295, 12.107], [2.241, 7.459, 12.535], [7.828, 8.098, 11.227], [9.46, 6.027, 12.862], [9.35, 0.5, 11.405], [2.666, 6.396, 6.111], [0.243, 10.16, 8.7], [8.767, 8.499, 9.925], [3.11, 3.299, 10.047], [10.208, 4.974, 11.86], [9.349, 5.873, 6.13], [5.708, 9.794, 9.783], [2.173, 7.332, 10.934], [0.928, 8.17, 10.233], [8.902, 1.745, 8.199], [5.24, 2.052, 10.846], [9.834, 4.478, 6.844], [4.668, 5.505, 10.395], [9.657, 3.517, 11.444], [0.038, 2.829, 10.204], [1.863, 9.152, 6.999], [10.144, 7.732, 7.78], [6.03, 9.548, 5.289], [9.42, 3.087, 6.039], [0.948, 4.583, 6.993], [9.185, 1.55, 6.598], [3.348, 5.159, 8.176], [5.075, 7.063, 10.246], [7.209, 9.273, 7.624], [2.166, 7.961, 5.885], [1.967, 5.359, 15.041], [10.223, 8.618, 9.164], [9.172, 8.538, 16.006], [1.078, 0.036, 7.36], [4.611, 9.432, 7.468], [5.838, 8.989, 8.422], [5.655, 7.423, 8.811], [10.043, 0.316, 16.286], [0.353, 6.014, 17.221], [1.649, 4.261, 22.789], [3.992, 3.012, 17.496], [5.679, 7.613, 19.243], [4.088, 0.752, 22.838], [8.164, 1.01, 16.013], [8.13, 5.518, 16.604], [1.684, 2.515, 20.832], [8.775, 2.497, 17.477], [1.648, 0.761, 22.785], [6.9, 7.756, 22.789], [0.424, 0.231, 19.108], [5.525, 4.256, 21.315], [0.277, 4.258, 21.313], [8.194, 6.004, 22.413], [0.536, 4.244, 19.184], [7.127, 2.638, 18.696], [7.268, 7.238, 14.638], [1.557, 6.191, 18.725], [5.257, 5.745, 17.353], [4.09, 4.254, 22.839], [5.525, 0.754, 21.316], [9.338, 0.757, 22.841], [1.127, 9.34, 14.611], [1.686, 9.506, 20.831], [1.311, 3.371, 16.927], [9.341, 4.256, 22.839], [8.575, 6.838, 11.842], [8.13, 10.429, 17.925], [9.657, 2.509, 21.023], [6.356, 1.803, 16.929], [8.302, 7.935, 18.761], [8.192, 9.504, 22.414], [9.662, 9.509, 21.025], [4.408, 2.504, 21.026], [6.641, 9.377, 18.739], [2.118, 2.735, 14.424], [6.935, 6.007, 20.83], [9.66, 6.007, 21.02], [0.556, 7.978, 19.197], [1.733, 7.312, 14.457], [3.005, 7.608, 18.449], [9.709, 4.35, 17.466], [8.19, 2.506, 22.416], [4.41, 9.503, 21.023], [6.936, 9.501, 20.832], [6.9, 4.258, 22.786], [1.65, 7.755, 22.783], [4.506, 1.084, 17.235], [1.686, 6.003, 20.827], [9.884, 9.359, 17.908], [8.46, 5.045, 13.838], [4.41, 6.004, 21.023], [0.274, 0.76, 21.316], [5.771, 4.114, 19.133], [4.684, 9.567, 17.72], [8.281, 4.522, 18.918], [2.259, 9.619, 18.857], [2.257, 2.978, 18.66], [9.342, 7.754, 22.836], [3.002, 0.997, 18.682], [0.277, 7.755, 21.311], [5.528, 7.754, 21.316], [2.941, 6.003, 22.411], [2.94, 2.506, 22.414], [4.09, 7.753, 22.84], [7.134, 6.196, 18.481], [2.942, 9.503, 22.413], [6.934, 2.505, 20.833], [6.897, 0.755, 22.786], [4.487, 7.564, 17.128], [3.098, 4.799, 18.8], [7.867, 5.917, 15.165], [3.329, 1.793, 14.484], [6.611, 7.966, 16.979], [10.367, 6.857, 13.832], [1.497, 9.386, 17.077], [5.374, 8.61, 13.599], [1.966, 10.086, 15.752], [7.917, 2.664, 14.89], [5.881, 0.851, 19.211], [1.11, 0.724, 11.308], [4.556, 4.472, 18.102], [3.608, 7.759, 15.321], [10.112, 9.858, 15.009], [3.238, 0.623, 15.637], [4.438, 10.091, 10.588]]}, "structure_after_r2SCAN": {"cell_angstrom": [10.5, 10.5, 28.0], "elements": "O O O Si O Si Si Si O O O O O O Si O Si Si O O O O O O Si O Si O O Si Si Si O Si O O O Si Si O O O O O O O O Si O O O Si O Si O O O O O O Si O Si O Si O Si O Si O Si O O O O O O O Hf O O O O O O Hf Hf Hf O Hf O Hf O O Hf O O O O O O O O O O Hf O O Hf O O O O Hf O Hf Hf O O O O Hf O Hf O O Hf O O O Hf Hf O O Hf Hf Hf Hf O Hf Hf O O Hf O Be Be O O O Sr Be O O Sr Be O Be O Be", "tags": "1010001111111110011110001100010101011111001110111010111000000010011100001121121121221222111112221212112112221122111122222121122111112122222122211111111111111111", "positions_angstrom": [[3.709, 7.916, 10.521], [4.009, 0.845, 5.755], [10.378, 3.843, 15.063], [4.506, 9.771, 5.87], [3.148, 3.468, 6.222], [2.521, 4.906, 6.819], [3.327, 4.874, 9.767], [9.186, 2.952, 9.214], [7.094, 1.17, 12.544], [8.338, 3.38, 10.554], [9.776, 2.76, 12.782], [9.189, 0.162, 13.973], [2.141, 5.777, 10.408], [7.01, 9.838, 15.204], [1.57, 3.73, 15.131], [4.399, 2.02, 8.115], [7.486, 9.611, 6.062], [4.063, 1.966, 9.737], [4.674, 1.968, 13.503], [3.267, 0.606, 10.14], [7.727, 9.226, 12.303], [7.993, 0.663, 5.92], [10.472, 0.589, 6.305], [8.596, 8.468, 5.647], [8.435, 0.216, 12.511], [6.313, 7.475, 11.249], [9.773, 7.464, 6.203], [3.448, 8.718, 5.159], [9.188, 4.302, 8.333], [5.486, 1.305, 12.293], [3.411, 1.947, 6.818], [7.708, 8.408, 15.564], [0.634, 7.739, 5.314], [9.132, 3.466, 14.108], [2.069, 1.305, 7.476], [4.778, 10.319, 12.115], [2.26, 7.425, 12.524], [7.881, 8.079, 11.203], [9.539, 6.009, 12.8], [9.511, 0.438, 11.375], [2.666, 6.396, 6.111], [0.243, 10.16, 8.7], [8.785, 8.5, 9.899], [3.144, 3.304, 10.065], [10.311, 4.986, 11.79], [9.349, 5.873, 6.13], [5.703, 9.805, 9.772], [2.196, 7.316, 10.923], [0.958, 8.123, 10.196], [8.902, 1.745, 8.199], [5.298, 2.049, 10.806], [9.834, 4.478, 6.844], [4.721, 5.484, 10.373], [9.758, 3.536, 11.373], [0.11, 2.841, 10.136], [1.863, 9.152, 6.999], [10.144, 7.732, 7.78], [6.03, 9.548, 5.289], [9.42, 3.087, 6.039], [0.948, 4.583, 6.993], [9.185, 1.55, 6.598], [3.348, 5.159, 8.176], [5.105, 7.049, 10.251], [7.209, 9.273, 7.624], [2.166, 7.961, 5.885], [2.118, 5.203, 14.775], [10.251, 8.633, 9.164], [9.293, 8.568, 15.85], [1.078, 0.036, 7.36], [4.611, 9.432, 7.468], [5.838, 8.989, 8.422], [5.655, 7.423, 8.811], [10.232, 0.3, 16.181], [0.611, 5.958, 16.972], [1.804, 4.21, 22.616], [4.147, 2.961, 17.296], [5.833, 7.571, 19.07], [4.242, 0.701, 22.665], [8.331, 0.967, 15.898], [8.304, 5.514, 16.463], [1.839, 2.464, 20.659], [8.958, 2.483, 17.314], [1.802, 0.71, 22.612], [7.055, 7.705, 22.616], [0.593, 0.205, 18.964], [5.68, 4.204, 21.142], [0.432, 4.207, 21.14], [8.348, 5.953, 22.24], [0.695, 4.207, 18.986], [7.306, 2.603, 18.547], [7.392, 7.214, 14.499], [1.724, 6.144, 18.56], [5.44, 5.684, 17.202], [4.245, 4.203, 22.666], [5.68, 0.702, 21.143], [9.493, 0.706, 22.668], [1.236, 9.305, 14.497], [1.841, 9.455, 20.658], [1.476, 3.265, 16.715], [9.496, 4.205, 22.666], [8.648, 6.817, 11.788], [8.294, 10.425, 17.82], [9.812, 2.458, 20.85], [6.531, 1.767, 16.802], [8.454, 7.906, 18.607], [8.346, 9.453, 22.241], [9.816, 9.458, 20.852], [4.563, 2.453, 20.852], [6.794, 9.345, 18.576], [2.145, 2.562, 14.19], [7.09, 5.956, 20.657], [9.814, 5.956, 20.847], [0.709, 7.922, 19.024], [1.802, 7.212, 14.442], [3.177, 7.553, 18.349], [9.872, 4.324, 17.295], [8.345, 2.455, 22.243], [4.565, 9.452, 20.85], [7.091, 9.45, 20.659], [7.055, 4.207, 22.613], [1.804, 7.704, 22.61], [4.68, 1.041, 17.094], [1.841, 5.952, 20.654], [10.056, 9.348, 17.804], [8.531, 4.992, 13.724], [4.565, 5.953, 20.85], [0.429, 0.709, 21.142], [5.92, 4.034, 18.96], [4.799, 9.515, 17.576], [8.451, 4.492, 18.758], [2.463, 9.564, 18.704], [2.408, 2.924, 18.465], [9.496, 7.703, 22.662], [3.161, 0.959, 18.516], [0.432, 7.704, 21.138], [5.683, 7.702, 21.143], [3.096, 5.952, 22.238], [3.095, 2.455, 22.241], [4.245, 7.702, 22.666], [7.307, 6.161, 18.333], [3.096, 9.452, 22.24], [7.088, 2.454, 20.66], [7.052, 0.704, 22.613], [4.65, 7.494, 17.028], [3.256, 4.747, 18.594], [7.978, 5.896, 15.038], [3.449, 1.728, 14.383], [6.753, 7.942, 16.826], [10.416, 6.802, 13.823], [1.65, 9.315, 16.952], [5.41, 8.564, 13.547], [2.076, 10.048, 15.627], [8.022, 2.62, 14.773], [6.008, 0.803, 19.037], [1.235, 0.883, 11.729], [4.722, 4.408, 17.92], [3.691, 7.655, 15.254], [10.231, 9.796, 14.931], [3.358, 0.567, 15.499], [4.465, 10.13, 10.604]]}, "run_times": ["melt and quench of 2 cells with the learned potential PET-MAD, 64 runs (160 atoms): 2,404 to 5,234 s each on 4 vCPUs (AMD EPYC, Intel Xeon).", "r²SCAN relaxation, 128 runs (160 atoms): 104 to 851 s each on 16 vCPUs (AMD EPYC, Intel Xeon).", "HSE06 single point, 4 runs (160 atoms): 372 to 573 s each on 16 vCPUs (AMD EPYC, Intel Xeon)."]}